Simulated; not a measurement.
{"series": "Selective deposition: each precursor, with no inhibitor, on two surfaces. The first is bare Cu(111), and the second is hydroxylated rutile SnO₂(110), with 4.7 terminal OH and 4.7 bridging OH per nm²", "what_changes": "the precursor", "about": "These values are gathered from the members' own records, and the series may have further members that aren't given here. A pair of members is compared in the methods that have both. The methods disagree on it if two put it in opposite orders, each by more than any stated margin, and it's otherwise too close to tell if one is within that margin. Signs are counted likewise. A percentage is null where the mean size is within the margin. Agreement between methods doesn't show that they're right.", "quantities": [{"quantity": "the precursor's binding energy on the first clean surface less that on the second, in eV, which is negative where the first binds it more strongly", "methods_and_checks": ["Plane-wave PAW DFT, on periodic slabs. Learned potentials quenched any glass and proposed the poses and paths, and r²SCAN+rVV10 refined the lowest, so it gives the structures, bond lengths and charges. The other functionals' energies are single points on those structures, with hybrids only where the slab has a gap. A lower pose or path may exist, and only a few sorts of first reaction were searched. This method's transition states missed our check against measurements: r²SCAN+rVV10 put 18 of 19, mostly of small molecules on silicon and metals, lower against the gas than experiments do, and was off by 0.38 eV on average (76% of their mean size, or 3.7 decades in a rate at 250 °C), and rev-vdW-DF2 by 0.30 eV (59%). A second check judged r²SCAN+rVV10's mean errors by pass marks that we fixed beforehand. Its measurements are mostly of small molecules, and its desorptions mostly of weakly bound ones, near 200 K. The 55 free-energy barriers to desorption from metals were 22% off, mostly too high, which passes, but is no better than guessing one value for all (rev-vdW-DF2 was 30% off, mostly too low, and misses). Without Au and Ag r²SCAN+rVV10's error is 32%, which would miss. The 31 on bare oxides and graphite were 18% off, which passes (rev-vdW-DF2 was 29% off, and misses). The 20 prefactors of desorption were 1.5 decades off, mostly too high, which only just passes, but is no better than guessing one value for all. The 16 free-energy barriers to a first reaction on metals were 26% off, mostly too low, which misses (rev-vdW-DF2 was 26% off, mostly too low, and misses). The 14 free-energy barriers to a layer's decomposition on metals were 51% off, mostly too high, which misses, and is no better than guessing one value for all (rev-vdW-DF2 was 50% off, and misses). The worst was four times too high, in a perfect layer that left its fragments no free site, and 3 more layers gave no value. The 10 chances that a precursor reacts at a collision were 4.2 decades off, too high in 8, which misses, and is no better than guessing one value for all (rev-vdW-DF2 was 4.0 decades off, too high in 8, and misses). About half of those references are our estimates from the dose that saturates a face, whereas the calculation is for its best site. The 12 chances that H₂ or CH₄ reacts at a collision with a metal were 1.6 decades off, too high in 12, which passes (rev-vdW-DF2 was 1.0 decades off, too high in 10, and passes). The 43 full layers' densities were 27% off, which misses. On metals the outcome was right for 42 of 43 molecules that react on heating, and 18 of 27 that leave whole, which misses. Another 5 of its slowest cases hadn't ended. No rate was checked for a precursor of Mo, Ru or Hf, on a native oxide, or for any precursor on a layer. These are calculated steps on ideal slabs, and no forecast of whether or where a film grows, even where the methods agree. A rule that we built on such steps called 22 of 50 published cases of selective deposition rightly (44%), where always saying “no selectivity” gets 25."], "members": [{"member": "HfCl₄ [hafnium tetrachloride]", "r²SCAN+rVV10": 0.67, "rev-vdW-DF2": 0.7, "optB88-vdW": 0.88}, {"member": "HfCp(NMe₂)₃ [(cyclopentadienyl)tris(dimethylamido)hafnium]", "note": "Its binding on Cu(111) has these doubts. The bound molecule comes within 2.3 Å of its periodic image, so its energy includes that contact. Its binding on SnO₂ has these doubts. In r²SCAN+rVV10 the bound molecule closes the slab's gap, so part of an electron has probably moved between them, and the binding may depend more than usual on the cell and the functional.", "r²SCAN+rVV10": -0.41, "rev-vdW-DF2": 0.04, "optB88-vdW": 0.15}], "agreement": {"margin": 0.05, "all methods": {"on_each_member's_sign": {"agree": 1, "disagree": 1}, "on_each_pair's_order": {"agree": 1, "disagree": 0}}, "rev-vdW-DF2 against r²SCAN+rVV10": {"on_each_member's_sign": {"agree": 1, "disagree": 0, "too_close_to_tell": 1}, "on_each_pair's_order": {"agree": 1, "disagree": 0}, "mean_difference": 0.24, "mean_absolute_difference_as_percent_of_the_mean_size": 44.4, "mean_absolute_difference_in_changes_between_members_as_percent_of_their_mean_size": 38.9}, "optB88-vdW against r²SCAN+rVV10": {"on_each_member's_sign": {"agree": 1, "disagree": 1}, "on_each_pair's_order": {"agree": 1, "disagree": 0}, "mean_difference": 0.385, "mean_absolute_difference_as_percent_of_the_mean_size": 71.3, "mean_absolute_difference_in_changes_between_members_as_percent_of_their_mean_size": 32.4}}}]}